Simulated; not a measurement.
{"formula": "ZnAl2Te4", "space_group": "I-4", "property": "Seebeck coefficient against doping and temperature", "of": {"carriers": "holes"}, "method": {"name": "Boltzmann equation at a constant relaxation time, on r²SCAN's bands with spin–orbit coupling and without rVV10", "program": "The DFT code and BoltzTraP2 26.3.1"}, "notes": ["BoltzTraP2 interpolated the bands from 255 k-points that symmetry leaves distinct, and misses further points near the edges by about 2 meV.", "Each mass is that of one parabolic band with as many holes and the same conductivity or Seebeck coefficient.", "The values without an axis are for grains of all orientations side by side.", "While one sign of carrier conducts, the coefficient depends on how the relaxation time changes with energy, and not on its length. The second set of values has scattering in proportion to the density of states, which in doped crystals missed measurements by more, nearly always falling short, and sometimes had the wrong sign.", "The highest power factor is sought among the dopings of 10¹⁷ to 10²¹ per cm³ that give the coefficient the carriers' own sign, and leave the Fermi level within 0.5 eV of the gap.", "Doping only moves the Fermi level in the static crystal's bands, which is crude at 10²¹ per cm³. Phonon drag and polarons are left out, and whether the crystal can be so doped or so heated isn't calculated.", "The remaining notes are on the crystal's structure and ground state.", "The gap in r²SCAN+rVV10 is typically 20 to 30% too narrow, by our tests.", "With spin–orbit coupling a gap in r²SCAN+rVV10 is usually too narrow, so it needn't be nearer the real one than the gap without."], "caution": "Some of these results are doubtful; see the notes after them.", "values": {"net_doping_per_cm3": [1e+18, 1e+19, 1e+20, 1e+21], "seebeck_coefficient_microvolt_per_K": {"300 K": [490, 300, 136, 44], "600 K": [604, 407, 220, 84], "900 K": [668, 470, 278, 116]}, "seebeck_coefficient_with_scattering_by_density_of_states_microvolt_per_K": {"300 K": [373, 196, 82, 14], "600 K": [512, 317, 147, 31], "900 K": [581, 384, 198, 51]}, "seebeck_coefficient_by_axis_microvolt_per_K": {"a": {"300 K": [486, 297, 136, 44], "600 K": [603, 406, 220, 83], "900 K": [667, 469, 277, 114]}, "c": {"300 K": [498, 305, 136, 44], "600 K": [605, 408, 220, 86], "900 K": [669, 472, 279, 121]}}, "conductivity_over_relaxation_time_1e18_per_ohm_m_s": {"300 K": [0.042, 0.41, 3.9, 32], "600 K": [0.038, 0.38, 3.7, 31], "900 K": [0.035, 0.35, 3.4, 29]}, "conductivity_over_relaxation_time_by_axis_1e18_per_ohm_m_s": {"a": {"300 K": [0.042, 0.41, 3.9, 32], "600 K": [0.038, 0.38, 3.7, 31], "900 K": [0.034, 0.34, 3.4, 29]}, "c": {"300 K": [0.041, 0.41, 4.0, 33], "600 K": [0.038, 0.38, 3.8, 32], "900 K": [0.035, 0.35, 3.5, 30]}}, "undoped_seebeck_coefficient_microvolt_per_K": {"900 K": -321}, "undoped_seebeck_coefficient_with_scattering_by_density_of_states_microvolt_per_K": {"900 K": -623}, "undoped_seebeck_coefficient_by_axis_microvolt_per_K": {"a": {"900 K": -307}, "c": {"900 K": -345}}, "undoped_conductivity_over_relaxation_time_1e18_per_ohm_m_s": {"900 K": 7.5e-05}, "undoped_conductivity_over_relaxation_time_by_axis_1e18_per_ohm_m_s": {"a": {"900 K": 7.3e-05}, "c": {"900 K": 8e-05}}, "undoped_carriers_of_each_sign_per_cm3": {"900 K": 800000000000000.0}, "fermi_level_below_the_valence_band_top_eV": {"300 K": [-0.07, -0.01, 0.08, 0.29], "600 K": [-0.21, -0.09, 0.04, 0.27], "900 K": [-0.38, -0.2, -0.01, 0.25]}, "conductivity_mass_in_electron_masses": {"300 K": [0.68, 0.69, 0.72, 0.87], "600 K": [0.74, 0.74, 0.76, 0.91], "900 K": [0.81, 0.81, 0.83, 0.97]}, "seebeck_mass_in_electron_masses": {"300 K": [0.97, 1.0, 1.1, 1.5], "600 K": [1.2, 1.2, 1.2, 1.5], "900 K": [1.3, 1.3, 1.3, 1.4]}, "highest_power_factor_over_relaxation_time_1e10_W_per_m_K2_s": {"300 K": 7.4, "600 K": 23, "900 K": 40}, "doping_at_that_power_factor_per_cm3": {"300 K": 1e+20, "600 K": 5e+20, "900 K": 7e+20}, "seebeck_coefficient_at_that_power_factor_microvolt_per_K": {"300 K": 120, "600 K": 112, "900 K": 139}, "gap_of_these_bands_eV": 1.81}, "structure": {"cell": {"a": 6, "c": 11.829}, "sites": [["Zn", "2a", 0, 0, 0], ["Al", "2b", 0, 0, 0.5], ["Al", "2c", 0, 0.5, 0.25], ["Te", "8g", 0.2349, 0.2617, 0.6328]], "relaxed_in": "r²SCAN+rVV10", "starting_structure": "a calculated one from the Materials Project"}, "ground_state": {"method": "r²SCAN+rVV10", "program": "dft", "energy_above_hull_meV_per_atom": 0, "magnetic_order": "none"}, "notes_on_the_results": {"notes": ["The bands have a gap of 1.81 eV, against a gap of 2.08 eV without spin–orbit coupling.", "Within 0.3 eV of their top, the valence bands have maxima at Γ (one valley) and at Γ (one valley, 0.04 eV lower).", "The undoped values hang on the gap, and the coefficient above all on the assumption that electrons and holes have the same relaxation time. At 900 K they hold only for a perfect crystal, since a real one's defects can outnumber so few carriers. At 900 K the coefficient can be tens of μV/K off, since the sums count no state over 18 kT from the Fermi level. At 300 and 600 K the gap is too wide for the sums to give them."], "on_the_method": {"known_error": "In our only tests with gaps over 1 eV in r²SCAN, on three oxides and TiCoSb, whose gaps reach 2.2 eV, it fell short of all 14 measured coefficients, typically by a third."}}, "run_times": {"this_property": ["r²SCAN single point, 2 runs (7 atoms): 8 s (4×4×4 k-mesh) and 13 s (200 k-points) on 4 vCPUs (AMD EPYC).", "r²SCAN single point with band energies, 2 runs (7 atoms, 4×4×4 k-mesh): 14 s (bands at 41 k-points) and 15 s (bands at 62 k-points) on 4 vCPUs (AMD EPYC).", "r²SCAN+SOC single point with band energies, 3 runs (7 atoms, 4×4×4 k-mesh): from 14 s (bands at 34 k-points) to 45 s (bands at 113 k-points) on 16 vCPUs (AMD EPYC), summing to 93 s.", "BoltzTraP2, band interpolation and Boltzmann transport (7 atoms, 18 bands, 255 irreducible k-points): 7 s on 4 vCPUs (AMD EPYC).", "BoltzTraP2, band interpolation and search for valleys (7 atoms, 18 bands, 255 irreducible k-points): 3 s on 4 vCPUs (AMD EPYC).", "Together these used 29 vCPU-minutes."]}}